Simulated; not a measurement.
{"formula": "BaZrO3", "space_group": "I4/mcm", "property": "point defect", "of": {"defect": "Zr on Ba's site"}, "method": {"name": "r²SCAN supercell at one k-point, searched from several starting structures in PBEsol, corrected for its size, and set against HSE06's band edges", "program": "VASP 6.6.1, with our DFT code for the band edges and the permittivity, and pydefect 0.10.1 for the correction", "known_error": "This sort of defect wasn't checked systematically, but donors' levels deeper than 0.1 eV were 0.4 eV from measured ones on average, and anion vacancies' 0.6 eV; formation energies were 0.5 eV off for Schottky and Frenkel pairs, nearly all in halides, and a like calculation of neutral oxygen vacancies was 0.8 eV off."}, "notes": ["Charges from +2 to 0 were calculated, in a supercell of 60 atoms whose images lie 10.3 Å apart. There, at one mean-value k-point, away from Γ, VASP relaxed ten defect structures with PBEsol, and then, with r²SCAN, the best at each charge that the defect held. A relaxation stops, often at its first step in the second functional, once it is predicted to gain under 4 meV more in the first or 8 meV in the second, and that gain is counted. One that runs out of steps may have up to 50 meV left. The size correction (after Kumagai and Oba) uses a static permittivity of 53.", "Where Zr has a partly filled d or f shell, its levels are less sure, since r²SCAN misplaces such a shell.", "Places off the site weren't searched at a charge of +2, and so small an ion may lie lower at one. Only the nearest neighbours are listed, so longer bonds may be left out. HSE06 often makes so wide a gap too narrow, by a few tenths of an eV or, in the widest, by over 2 eV, so levels may lie further from one edge or both than is given, and one just inside the true gap may be missed. The edges' error also passes into the formation energies of charged states, and of those with a shallow or localised carrier.", "The remaining notes are on the crystal's structure and ground state.", "The gap in r²SCAN is typically 20 to 30% too narrow, by our tests."], "caution": "Some of these results are doubtful; see the notes after them.", "structure": {"cell": {"a": 5.946, "c": 8.412}, "sites": [["Ba", "4b", 0, 0.5, 0.25], ["Zr", "4c", 0, 0, 0], ["O", "4a", 0, 0, 0.25], ["O", "8h", 0.2429, 0.7429, 0]], "relaxed_in": "r²SCAN", "starting_structure": "a calculated one from the Materials Project"}, "values": {"host_band_gap_eV": 4.7, "stable_charges": [2, 1], "further_charges_may_be_stable": true, "transition_levels": [{"charges": "+2/+1", "above_valence_band_eV": null, "below_conduction_band_eV": null}], "formation_energy_with_fermi_level_at_valence_band_top_eV": {"+2": -5.5, "+1": null}, "formation_energy_with_fermi_level_in_mid_gap_eV": -0.8, "growth_for_these_energies": {"favours_the_defect": "most", "chemical_potentials_from_elements_at_0_K_eV": {"Zr": -0.4, "Ba": -1.34}, "in_equilibrium_with": ["solid ZrO₂ from the Materials Project", "solid ZrO (structure by analogy)"]}, "opposite_growth": {"chemical_potentials_from_elements_at_0_K_eV": {"Zr": -10.06, "Ba": -4.62}, "in_equilibrium_with": ["O₂ gas at 1000 K and 1 bar", "solid Ba₄Zr₃O₁₀ from Alexandria"], "adds_to_formation_energy_eV": 6.38}, "unpaired_electrons": {"+2": 0, "+1": 1}}, "ground_state": {"method": "r²SCAN", "program": "our DFT code", "energy_above_hull_meV_per_atom": 0, "magnetic_order": "none"}, "notes_on_the_results": {"notes": ["Aligned by the mean electrostatic potential, HSE06's valence-band top lies 0.72 eV below r²SCAN's, and its conduction-band bottom 0.28 eV above r²SCAN's, whose gap is 3.69 eV with the supercell's settings. Unless it is said below, a deep level stays put while those edges move, so its depth changes by that edge's shift.", "It isn't known whether the defect can turn negative.", "At a charge of +2, it has 6 O at 2.04 to 2.26 Å, where Ba had 12 O at 2.93 to 3.02 Å (of which 6 O are now 3.56 to 3.87 Å away), and lies 0.9 Å off the site. At a charge of +1 the defect has the localised electron. 82% of its orbital is on one Zr. The Zr's 6 bonds to O, of 2.04 to 2.26 Å, lengthen by between 0.02 and 0.23 Å.", "The following capture's numbers are only for information, and aren't settled, since the energy of one of its two charges isn't. At a charge of +1 the defect can capture a hole from the valence-band top, which frees 3.68 eV. The atoms then move, by 2.0 amu^½ Å in mass-weighted distance, and give 0.91 eV to phonons, so the emission peaks at 2.77 eV. Of that relaxation, 0.36 eV is the correction for the cell's size, mostly for the ions' polarisation beyond it. The motion and its forces are only those within the cell. By the forces that set off that motion, the phonons' mean energy is 59 meV, and so the Huang–Rhys factor is 15. That makes the band 0.55 eV wide at half its height in the cold, and 0.61 eV at 300 K. The two states' parabolas cross 2.1 eV up, which is the classical barrier to capture without light. Any error in HSE06's gap passes into these energies.", "These further numbers aren't settled. By r²SCAN's own states, at +2, +1 and 0, without the trapped one, (+1/0) lies 0.21 eV below the conduction-band bottom.", "At a charge of +1 the electron settles deeply on Zr, whose empty d levels r²SCAN may put far too low, so that charge's energy and levels aren't settled. Whether a charge more negative than +1 is stable isn't known, since that turns on an energy that this method can't give.", "These numbers aren't settled, and are only for information. With the Fermi level at the valence-band top, the formation energy came out at −1.81 eV at a charge of +1 and 2.88 eV or less at 0. A bound isn't a run's energy, but that of the next charge with a weakly bound carrier added. A localised carrier's energy is from an orbital of the distorted cell without it, and moves with its band edge from r²SCAN to HSE06. Counted from the valence-band top, the runs put the level (+2/+1) at 3.68 eV.", "O₂ is taken as no richer than at 1000 K and 1 bar, and all else is at 0 K. With the Fermi level less than 2.75 eV above the valence-band top its energy is below zero, so it would form until it had pushed the Fermi level back."]}, "run_times": {"this_property": ["Our DFT code, r²SCAN single point, 2 runs (10 atoms): 7 s (75 k-points) and 11 s (245 k-points) on 4 vCPUs (AMD EPYC).", "Our DFT code, HSE06 single point (10 atoms, 75 k-points): 12 s on 16 vCPUs (AMD EPYC).", "Our DFT code, r²SCAN single point with band energies (10 atoms, 5×5×5 k-mesh, bands at 4 k-points): 5 s on 4 vCPUs (AMD EPYC).", "Our DFT code, r²SCAN DFPT Γ-point phonons, permittivity and Born charges with their ground state (10 atoms, 75 k-points, further k-points of its own for the field's response): 11 s on 16 vCPUs (AMD EPYC).", "pydefect, finite-size charge corrections, 10 runs: 3 to 4 s each on 4 vCPUs (AMD EPYC), summing to 31 s.", "Its runs, timed or not, include those on the perfect crystal, and any on an element, but not those behind its hull of competing phases."]}}